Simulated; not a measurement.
{"step": "CH3C(C)CH2* → CH3C(C)CH* + H*", "face": "NiAl(110)", "about": "Part of a network of reactions for the thermal atomic layer deposition of NiAl on itself. The slab was cut from the crystal at rev-vdW-DF2's lattice (a = 2.881 Å), and is 6.2 Å thick, with its lowest 50% of atoms held and Al and Ni outermost. In rev-vdW-DF2 it had the lowest surface energy of 8 endings of 5 low-index faces that aren't polar, each in its smallest cell, at chemical potentials midway between those of the film's equilibria with its two neighbouring solids. In rev-vdW-DF2's tests of this slab with Cl, CO and an adatom, a finer k-mesh than the energies' moved an energy of adsorption by up to 0.02 eV (1.2%), a wider cell (where the site was the same) by 0.01 eV (1.1%), and more held layers by 0.04 eV (2.9%), where the percentages are of those energies' mean size.", "method": "Plane-wave PAW DFT in our DFT code. rev-vdW-DF2 made the structures and vibrations, from starts that learned potentials proposed, and r²SCAN+rVV10, optB88-vdW and RPBE are single points on those structures. optB88-vdW is close kin to rev-vdW-DF2, so their agreement shows little, and RPBE has no dispersion, so it binds large fragments too weakly. A star marks what is adsorbed. Each fragment is alone in its cell on a clean face, where a film that grows is crowded and rough. Energies are electronic, with no zero-point energy unless they say so. The slab is Al32Ni32, with its lowest 32 atoms held, in a cell of 0.94 nm² by 22.5 Å, with a dipole correction. Its k-mesh is 2×2 shifted for structures and 3×3 for energies, which are extrapolated from a Gaussian smearing of 0.2 eV. Each energy had a search for lower electronic states. rev-vdW-DF2's also tested for a magnet, and the other methods have spin only where it found one. Wavenumbers are with the slab held still, so by the reduced mass the stretch of a bond to one of its atoms is too low, by up to about half where that atom is much the lighter. Reactants and products are each at their lowest found, and apart, from runs that aren't among those timed here. Atoms count as bonded within 1.22 times the sum of their covalent radii plus 0.1 Å, and hollows of different stacking aren't told apart.", "search": "The learned potential PET-MAD began 18 scans and 40 guesses with the bonds half made, and refined the lowest, which it also tried at 24 other places. Another learned potential climbed from 32 copies of the lowest tops. DFT tried 4 of the lowest paths, and a lower one may exist. Moves between sites and conformers are taken to be faster than the step. One calculator jumped between all these structures, which is the likely cause of any warning on its trajectory's energy.", "known_errors": ["Against 15 barriers of small molecules on Ru, Rh, Ir and NiAl, derived from measurements (three are those of functionals that match molecular beams, one of them RPBE), the mean absolute error was 0.41 eV (46% of the mean size) in rev-vdW-DF2, 0.50 (55%) in r²SCAN+rVV10, 0.35 (39%) in optB88-vdW and 0.16 (18%) in RPBE. On average rev-vdW-DF2 put the 7 from the gas 0.56 eV (77%) too low, the 5 splittings on the surface 0.29 eV (31%) too low and the 3 recombinations 0.28 eV (22%) too high. In rev-vdW-DF2, 29 differences between them of over 0.2 eV (0.87 on average) were 58% off, and 86% had the right sign. So rev-vdW-DF2 missed our pass mark (0.2 eV and 25%, with differences under 50% off and 85% right in sign). RPBE met it. Trends between faces are barely tested. No measured case had a halogen, a precursor or a large ligand, or was on Mo or a silicide.", "A random 162 steps were searched again on PET-MAD alone, about three times as hard and from another seed. In rev-vdW-DF2 its top was over 0.1 eV lower (about 14% of a typical barrier) in 24, and that much higher in 11. Only 10 of the lower ones were converged saddles that lead to the products, and those were at most 0.5 eV lower.", "As a test of the program alone, VASP made r²SCAN+rVV10 single points on the same structures for 1099 steps of smaller fragments without spin. Its barriers differed from our DFT code's by a mean 0.004 eV (0.6% of their mean size), and by at most 0.03."], "outcome": "The top is a saddle that was converged on DFT's forces, with a negative curvature along its mode. DFT relaxations from its two sides gave the structures before and after it. Those could stop at 0.05 eV/Å, so either may be a shelf and no true minimum.", "top_above_the_reactants_eV": {"rev-vdW-DF2": 1.07, "r²SCAN+rVV10": 1.08, "optB88-vdW": 1.07, "RPBE": 1.23, "range": "0.16 eV, 14% of their mean size (0.01 eV without RPBE)"}, "reaction_energy_eV": {"rev-vdW-DF2": 0.19, "r²SCAN+rVV10": 0.13, "optB88-vdW": 0.19, "RPBE": 0.34, "range": "0.21 eV, 99% of their mean size (0.06 eV without RPBE)", "signs": "agree"}, "rates": {"about": "By transition-state theory, at kT/h over the highest in free energy of the top and the two sides, with no tunnelling, diffusion or count of equivalent paths. Where two fragments meet, a constant is per site, and is to be multiplied by both coverages. The adsorbate's atoms vibrate harmonically on a rigid slab, with imaginary modes and those under 50 cm⁻¹ raised to that, which understates the entropy of what is loosely bound.", "°C": [200, 300, 400], "forward": {"rev-vdW-DF2_zero_point_change_to_the_top_eV": -0.15, "rev-vdW-DF2_prefactor_over_the_top_at_300_°C_per_s": "5.6e+12", "log10_rate_constant_per_s": {"rev-vdW-DF2": [3.0, 4.7, 6.0], "r²SCAN+rVV10": [2.8, 4.6, 5.9], "optB88-vdW": [3.0, 4.7, 6.0], "RPBE": [1.2, 3.3, 4.7], "range": [1.8, 1.4, 1.3], "range_without_RPBE": [0.2, 0.1, 0.1]}}, "backward": {"rev-vdW-DF2_zero_point_change_to_the_top_eV": -0.02, "rev-vdW-DF2_prefactor_over_the_top_at_300_°C_per_s": "7.7e+12", "log10_rate_constant_per_s": {"rev-vdW-DF2": [3.7, 5.3, 6.5], "r²SCAN+rVV10": [2.9, 4.7, 5.9], "optB88-vdW": [3.7, 5.3, 6.5], "RPBE": [3.6, 5.2, 6.4], "range": [0.8, 0.6, 0.6], "range_without_RPBE": [0.8, 0.6, 0.6]}}}, "in_rev-vdW-DF2": {"apart": {"CH3C(C)CH2*": "C to 2 Al and 2 Ni; C to 1 Ni (×2)", "CH3C(C)CH*": "C to 1 Al and 2 Ni; C to 1 Ni; C to 2 Al and 1 Ni", "H*": "H to 1 Al and 2 Ni"}, "along_the_path": {"before": {"eV_against_the_top_on_the_structures_mesh": -0.67, "parting_C3–H5_Å": 1.1, "bonded": "C to 2 Al and 1 Ni; C to 1 Ni; C to 1 Al and 1 Ni"}, "top": {"eV_against_the_top_on_the_structures_mesh": 0.0, "parting_C3–H5_Å": 1.79, "bonded": "C to 2 Al and 1 Ni; C to 1 Ni; C to 1 Al and 2 Ni; H to 1 Ni"}, "after": {"eV_against_the_top_on_the_structures_mesh": -0.42, "parting_C3–H5_Å": 2.97, "bonded": "C to 2 Al and 1 Ni; C to 1 Ni; C to 1 Al and 2 Ni; H to 1 Al and 2 Ni"}}, "at_the_top": {"bonds_to_the_slab_Å": {"C1–Al(s)": [1.96, 1.98], "C1–Ni(s)": [2.03], "C2–Ni(s)": [2.07], "C3–Ni(s)": [2.02, 2.16], "C3–Al(s)": [2.22], "H5–Ni(s)": [1.5]}, "own_bonds_Å": {"C1–C2": 1.42, "C2–C3": 1.45, "C3–H4": 1.11, "C2–C6": 1.51, "C6–H7": 1.1, "C6–H8": 1.1, "C6–H9": 1.1}, "bader_charge_e": -2.05, "bader_charges_e": {"C1": -1.4, "C2": -0.04, "C3": -0.59, "H4": 0.03, "H5": -0.11, "C6": 0.02, "H7": 0.02, "H8": 0.01, "H9": 0.02}, "work_function_eV": {"clean": 4.89, "with_it": 4.32}, "d_band_centre_of_the_bonded_atoms_when_clean_eV": -1.53, "largest_move_of_a_slab_atom_Å": 0.3, "wavenumbers_cm-1": "732i 109 140 174 275 314 332 371 439 546 552 622 793 889 978 999 1112 1213 1327 1344 1424 1427 1840 2878 2929 2993 3021", "structure_Å": "C1 0.00 0.00 1.15; C2 1.13 -0.36 1.92; C3 2.43 0.09 1.45; H4 3.25 -0.17 2.15; H5 2.27 1.88 1.38; C6 1.05 -1.23 3.15; H7 0.82 -0.59 4.02; H8 1.98 -1.76 3.36; H9 0.23 -1.96 3.05; Al(s) -1.45 -0.86 0.16; Al(s) 0.16 1.57 -0.03; Ni(s) 1.30 -0.99 -0.05; Al(s) 3.73 -0.92 -0.04; Ni(s) 2.79 1.48 0.03"}}, "run_times": ["a search for a fragment's poses with the learned potential PET-MAD (73 atoms): 359 s on 16 vCPUs (AMD EPYC).", "a search for a step's saddles with the learned potential PET-MAD (73 atoms): 520 s on 16 vCPUs (AMD EPYC).", "rev-vdW-DF2 search for a saddle and its ends in our DFT code, with the learned potential PET-MAD choosing the steps, 2 runs (73 atoms): 327 to 682 s each on 16 vCPUs (AMD EPYC).", "rev-vdW-DF2 relaxation of a slab in our DFT code (64 atoms): 23 s on 16 vCPUs (AMD EPYC).", "rev-vdW-DF2 single point on a slab in our DFT code, with a search for lower electronic states, 3 runs (64 to 73 atoms): 11 to 221 s each on 16 vCPUs (AMD EPYC).", "r²SCAN+rVV10 single point on a slab in our DFT code, with a search for lower electronic states, 2 runs (64 to 73 atoms): 71 to 122 s each on 16 vCPUs (AMD EPYC).", "optB88-vdW single point on a slab in our DFT code, with a search for lower electronic states, 2 runs (64 to 73 atoms): 18 to 45 s each on 16 vCPUs (AMD EPYC).", "RPBE single point on a slab in our DFT code, with a search for lower electronic states, 2 runs (64 to 73 atoms): 17 to 40 s each on 16 vCPUs (AMD EPYC).", "searches for saddles and their ends with a learned potential, and not DFT (73 atoms): 6 s on one shared H100.", "rev-vdW-DF2 force constants of an adsorbate by finite differences in our DFT code, 2 runs (73 atoms): 287 to 435 s each on 16 vCPUs (AMD EPYC)."]}